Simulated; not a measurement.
{"formula": "Zr4Ru3Cu", "space_group": "Pmmm", "property": "electric field gradients and quadrupole couplings", "method": {"name": "r²SCAN", "program": "dft", "known_error": "In our tests on 74 crystals, 83 quadrupole couplings of various elements lay typically 10% from the measured ones, and within 25% four times in five, though small ones can be far off."}, "notes": ["The gradients are for atoms at rest. Vzz is the tensor's principal value of largest size. A coupling is the size of eQVzz/h, for the isotope's tabulated quadrupole moment Q (Stone, IAEA, INDC(NDS)-0833, 2021). A site's number counts its element's sites in the structure's order."], "caution": "Some of these results are doubtful; see the notes after them.", "values": {"sites": {"Zr1": {"Vzz_1e21_V_per_m2": -0.52, "asymmetry": 0.53, "isotope": "91Zr", "quadrupole_coupling_size_MHz": 2.2, "highest_NQR_line_MHz": 0.628}, "Zr2": {"Vzz_1e21_V_per_m2": 5.44, "asymmetry": 0.88, "isotope": "91Zr", "quadrupole_coupling_size_MHz": 23.1, "highest_NQR_line_MHz": 6.24}, "Zr3": {"Vzz_1e21_V_per_m2": -2.51, "asymmetry": 0.92, "isotope": "91Zr", "quadrupole_coupling_size_MHz": 10.7, "highest_NQR_line_MHz": 2.86}, "Ru1": {"Vzz_1e21_V_per_m2": null}, "Ru2": {"Vzz_1e21_V_per_m2": 0.86, "asymmetry": 0.16, "isotope": "101Ru", "quadrupole_coupling_size_MHz": 9.56, "highest_NQR_line_MHz": 2.85}, "Cu": {"Vzz_1e21_V_per_m2": -0.88, "asymmetry": 0.09, "Vzz_axis": "along a", "isotope": "63Cu", "quadrupole_coupling_size_MHz": 4.69, "highest_NQR_line_MHz": 2.35}}}, "structure": {"cell": {"a": 3.247, "b": 4.612, "c": 9.253}, "sites": [["Zr", "1a", 0, 0, 0], ["Zr", "1c", 0, 0, 0.5], ["Zr", "2r", 0, 0.5, 0.2496], ["Ru", "1f", 0.5, 0.5, 0], ["Ru", "2s", 0.5, 0, 0.2492], ["Cu", "1h", 0.5, 0.5, 0.5]], "relaxed_in": "r²SCAN", "starting_structure": "a calculated one from the Alexandria database"}, "ground_state": {"method": "r²SCAN", "program": "dft", "energy_above_hull_meV_per_atom": 23, "magnetic_order": "none"}, "notes_on_the_results": {"notes": ["In 10²¹ V/m², Vzz comes out as +0.69 (asymmetry 0.06) at Ru1. That isn't given as a value, since it changes much with the k-points.", "At Cu, a coarser mesh of k-points changes the gradient by 5%.", "By Löwdin's projections, Cu's d orbitals hold 9.67 electrons, and dxy + dx²−y² − (dxz + dyz)/2 − dz² is +0.01, with z along the axis of Vzz. These counts move charge from anions to cations, so they compare only between sites with like neighbours, and to about 0.03 electron. A positive imbalance makes Vzz more positive, but uneven p orbitals, which aren't counted, often outweigh it.", "At Zr1, Zr2, Zr3 and Ru2, a coarser mesh of k-points may change the gradient by up to a quarter, or by 0.04 × 10²¹ V/m² where it is small.", "Where the asymmetry is near 1, Vzz's sign and axis say little."]}, "run_times": {"this_property": ["r²SCAN single point with electric field gradients, 2 runs (8 atoms): 15 s (1,300 k-points) and 26 s (2,808 k-points) on 16 vCPUs (AMD EPYC).", "r²SCAN single point (8 atoms, 616 k-points): 37 s on 4 vCPUs (AMD EPYC).", "Together these used 13 vCPU-minutes."]}}